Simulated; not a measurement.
{"reaction": "[Hf(OH)₆]²⁻ + C₆H₈O₇ ⇌ [Hf(C₆H₅O₇)(OH)₃]²⁻ + 3 H₂O", "what": "Exchange of hydroxide, oxide or water for C₆H₈O₇, to give Hf(IV) with 1 × citrate, at a net charge of −2", "ligand": {"name": "citrate", "as_a_neutral_molecule": "C₆H₈O₇", "SMILES_without_its_movable_protons,_and_with_its_donors_numbered": "[O-:1]C(CC([O-:4])=[O:5])(CC([O-:6])=[O:7])C([O-:2])=[O:3]"}, "about": "An equilibrium in water at 25 °C and infinite dilution, of the sort that decides what wet etches, cleans and polishes dissolve and keep in solution. A complex here has one central atom, and is given in its lowest form found, with whatever number of bound waters that has. Ions and ligands are crossed to fill series, so many of these species would really precipitate, polymerise or react further, or form too slowly to be seen, and none of that is considered.", "series": ["Exchange of hydroxide, oxide or water for C₆H₈O₇, to give M(IV) with 1 × citrate, at a net charge of −2", "Exchange of hydroxide, oxide or water for L, with a charge of 0, to give Hf(IV) with 1 × L, at a net charge of −2", "Exchange of hydroxide, oxide or water for C₆H₈O₇, to give Hf(IV) with n × citrate, at a net charge of −2", "Exchange of hydroxide, oxide or water for C₆H₈O₇, to give Hf(IV) with 1 × citrate, at a net charge of q"], "method": {"solvent": "There are two models of the water, both inside a continuum. The fuller one gives each solute 12 explicit outer waters, beyond any that are bound to its centre. The other has no outer waters. The continuum has no hydrogen bonds, and hydrates small or highly charged ions too weakly, so without outer waters a reaction that neutralises charge is often too favourable by many powers of ten.", "structures": "The learned potential OrbMol-v2, with a cheap continuum and corrections from DFT, searched the number of bound waters, the donors, the protons' places, the shape and the conformation. The lowest forms were then relaxed in B3LYP-D4 by PySCF, in C-PCM water with SMD's radii, with def2-SVP on H to F, def2-TZVP on heavier atoms (less the main groups' f functions), and diffuse functions on N, chalcogens and halogens. They were ranked by their free energy in ωB97M-V, the main method, less 8 kJ/mol for each bound water, which is our estimate of its gain from outer waters. The lowest was given outer waters, as were any close second and any likely form with one or two more bound waters, which may last only among outer ones. The lowest of those was then taken, by that method and the potential's vibrations, or by DFT's own where those were in doubt. It's used in every method. The model with no outer waters uses the form from which that cluster was begun, which needn't be its own lowest. Except under its clusters, a species is described below as it is with no outer waters.", "outer_waters": "The learned potential searched about 250 arrangements of the outer waters on that form, and B3LYP-D4 relaxed the whole of the likeliest cluster in which the solute keeps its protons and ligands. Its vibrations are from one-sided differences of DFT's forces, less the potential's estimate of their anharmonic error. A solute X has the chemical potential of X(H₂O)₁₂, less that of (H₂O)₁₂ at a twelfth of the liquid's concentration. One minimum so stands for the liquid's many arrangements. Bound waters may come off as it relaxes, which leaves more than 12 outer ones, and those further ones are subtracted at water's own chemical potential. The solute's conformation isn't searched again among the waters, so it may keep an inner hydrogen bond that they would really open. A free ligand, or an ion with only water's ligands, usually has the mean of two or three independent searches. Any CCSD(T) value with outer waters is ωB97M-V's, plus what CCSD(T) changes in the reaction without them, in which each proton is for this counted as H₃O⁺ less H₂O. There is none if a species has another form among the waters.", "free_energies": "All methods share the terms for nuclear motion: a rigid rotor with B3LYP-D4's unscaled harmonic vibrations, from differences of its forces, with Grimme's free-rotor entropy for modes under about 100 cm⁻¹. Small imaginary wavenumbers, which waters' nearly free turns often give, count as real. The terms include the spin's multiplicity and the symmetry number, which for a complex and its clusters is that of its donors on the nearest ideal polyhedron, halved if it's chiral and its ligand isn't. A linear complex has the whole molecule's, if that is larger. Other forms, conformers and orbital degeneracy aren't counted. Solutes are at 1 mol/L, and water is the pure liquid.", "stand_ins": "So it searched again, with a closed-shell element standing in for the centre, for the forms and outer waters of [Hf(OH)₆]²⁻, and for the forms and outer waters of [Hf(C₆H₅O₇)(OH)₃]²⁻. DFT relaxed both results with the real element, and the second was taken if it was clearly lower or a new form.", "open_forms": "Where one of the free ligand's lowest forms was closed by a hydrogen bond from an acidic OH, its open conformers were searched too, and the lowest was also given outer waters, unless it lay far higher.", "energies": "Final energies are single points by PySCF, in the def2-TZVPD basis with density fitting, in SMD's continuum of water at 25 °C, with SMD18's radii for Br and I and at least 2 Å for each metal. Elements past Kr have def2's scalar-relativistic core potentials, and there is no other relativity, no spin–orbit coupling and no counterpoise correction. The second continuum is C-PCM, with 1.2 times the van der Waals radii (1.32 Å for H, and at least 2.4 Å for metals) and no surface tensions. The values in a vacuum are on the same structures. There most ions with two or more negative charges don't bind their last electrons, which only the basis holds in.", "water": "With outer waters, a water molecule's chemical potential is the step from (H₂O)₁₂ to (H₂O)₁₃, by the means of about 16 searches of each. Without them, it's that of one molecule in the continuum, at 55.34 mol/L.", "properties": "Charges, spins and Wiberg's bond orders are of ωB97M-V's orbitals in SMD, in intrinsic atomic orbitals that are built on the free atoms' Hartree–Fock orbitals. The frontier levels are that calculation's too, where the lowest empty one is often a diffuse state, and the dipole is about the centre of mass.", "tests": "Of 464 species that were searched again with twice the starts, 13 came out over 14 kJ/mol lower with outer waters, which is 2.5 powers of ten in a constant, and 13 as much higher. The largest fall was 25 kJ/mol. Of 925 searches of outer waters on ions that had several, 1 ended over 25 kJ/mol above their middle one, or the lower of two. Such a stray is left out, but wouldn't be noticed in a complex with a ligand, which nearly always has only one. In 189 reactions with no outer waters, ωB97M-V/def2-QZVPPD was 2.9 kJ/mol from the main method on average (4.2% of their free energies' mean size). In 189 reactions with no outer waters, ωB97M-V by Psi4 was 0.9 kJ/mol from the main method on average (1.3% of their free energies' mean size).", "runs": "The runs below include those on rival forms, whose warnings needn't apply to the forms that are used."}, "doubts": ["Some of these results are doubtful; see the notes after them."], "results": [{"model": "with 12 outer waters", "equation": "[Hf(OH)₆]²⁻ + C₆H₈O₇ ⇌ [Hf(C₆H₅O₇)(OH)₃]²⁻ + 3 H₂O", "known_error": "We found too few measured constants of this sort to check it. As a rough guide, this is the check of our binding constants. Against 553 binding constants that were measured, or follow from measured constants, ωB97M-V's values with 12 outer waters were 2.5 powers of ten off on average (50% of their mean size), with a mean error of +1.8.", "scatter": "Independent searches of one solute's outer waters scatter by about 6 kJ/mol, which here is a standard deviation of about 1.3 in the value.", "log₁₀ K of exchange": {"ωB97M-V": 19.0, "PBE0-D3(BJ)": 21.3, "r²SCAN-D4": 18.0}, "agreement": "The 3 methods agree in sign, and span 3.3, or 17% of ωB97M-V's value. They share the structures and the model of the water, whose errors aren't in that spread."}, {"model": "with no outer waters", "equation": "[Hf(OH)₆]²⁻ + C₆H₈O₇ ⇌ [Hf(C₆H₅O₇)(OH)₃]²⁻ + 3 H₂O", "known_error": "We found too few measured constants of this sort to check it. As a rough guide, this is the check of our binding constants. Against 553 binding constants that were measured, or follow from measured constants, ωB97M-V's values with no outer waters were 9.3 powers of ten off on average (185% of their mean size), with a mean error of +9.3.", "log₁₀ K of exchange": {"ωB97M-V": 28.9, "PBE0-D3(BJ)": 31.7, "r²SCAN-D4": 30.2, "LC-ωPBE-D3(BJ)": 31.4}, "agreement": "The 4 methods agree in sign, and span 2.8, or 10% of ωB97M-V's value. They share the structures and the model of the water, whose errors aren't in that spread.", "in_another_continuum": {"ωB97M-V in C-PCM": 31.6}}], "free_energy's_parts_kJ_per_mol": {"ωB97M-V energy in a vacuum": -325.0, "ωB97M-V SMD solvation": 197.2, "B3LYP-D4 nuclear motion, with spin and symmetry": -37.1, "total with no outer waters": -164.9, "ωB97M-V change to the model with outer waters": 56.6, "total with 12 outer waters": -108.3}, "species": [{"species": "[Hf(OH)₆]²⁻", "spin": "singlet", "coordination_number": 6, "shape": "octahedral", "bonds_to_the_centre": [{"donor": "OH", "B3LYP-D4_lengths_Å": [2.108, 2.112, 2.114, 2.118, 2.126, 2.126], "ωB97M-V_bond_orders": [0.65, 0.64, 0.63, 0.62, 0.61, 0.61]}], "ωB97M-V_charges_e": {"Hf": 1.63, "OH, on average": -0.6}, "most_positive_proton": {"on": "O", "ωB97M-V_charge_e": 0.374, "B3LYP-D4_bond_length_Å": 0.967}, "ωB97M-V_levels_eV": {"highest filled": -9.742, "lowest empty": 0.902}, "ωB97M-V_dipole_D": 4.45, "ωB97M-V_SMD_solvation_energy_kJ_per_mol": -929.7, "B3LYP-D4_zero_point_energy_kJ_per_mol": 187.4, "B3LYP-D4_symmetric_stretch_of_the_bonds_to_the_centre_cm⁻¹": 537, "symmetry_number": 24, "searched": {"relaxations by the learned potential": 528, "constitutions ranked by DFT": 17, "forms that DFT began to relax": 11}, "its_clusters_with_outer_waters": [{"hydrogen_bonds_given_to_the_outer_waters": 6, "hydrogen_bonds_taken_from_them": 11, "ωB97M-V_charge_on_them_e": -0.8, "B3LYP-D4_bonds_to_the_centre_Å": {"OH": [2.093, 2.116, 2.118, 2.132, 2.136, 2.139]}, "ωB97M-V_chemical_potential_less_that_with_no_outer_waters_kJ_per_mol": -43.4}, {"hydrogen_bonds_given_to_the_outer_waters": 4, "hydrogen_bonds_taken_from_them": 11, "ωB97M-V_charge_on_them_e": -0.84, "B3LYP-D4_bonds_to_the_centre_Å": {"OH": [2.063, 2.105, 2.118, 2.138, 2.14, 2.162]}, "ωB97M-V_chemical_potential_less_that_with_no_outer_waters_kJ_per_mol": -56.5}, {"hydrogen_bonds_given_to_the_outer_waters": 4, "hydrogen_bonds_taken_from_them": 11, "ωB97M-V_charge_on_them_e": -0.83, "B3LYP-D4_bonds_to_the_centre_Å": {"OH": [2.102, 2.112, 2.114, 2.127, 2.134, 2.139]}, "ωB97M-V_chemical_potential_less_that_with_no_outer_waters_kJ_per_mol": -53.1}]}, {"species": "C₆H₈O₇", "spin": "singlet", "the_ligands'_movable_protons_are_on": {"alcohol O": 1, "carboxyl O (like atom 4)": 2, "carboxyl O (like atom 2)": 1}, "most_positive_proton": {"on": "O", "ωB97M-V_charge_e": 0.437, "B3LYP-D4_bond_length_Å": 0.977}, "ωB97M-V_most_negative_donor's_charge_e": -0.63, "ωB97M-V_levels_eV": {"highest filled": -10.718, "lowest empty": 0.805}, "ωB97M-V_dipole_D": 6.27, "ωB97M-V_SMD_solvation_energy_kJ_per_mol": -93.7, "B3LYP-D4_zero_point_energy_kJ_per_mol": 398.0, "symmetry_number": 1, "searched": {"relaxations by the learned potential": 528, "constitutions ranked by DFT": 5, "forms that DFT began to relax": 12}, "other_forms": [{"form": "C₆H₈O₇", "spin": "singlet", "the_ligands'_movable_protons_are_on": {"alcohol O": 1, "carboxyl O (like atom 4)": 2, "carboxyl O (like atom 2)": 1}, "conformation": "closed by a hydrogen bond from an acidic OH to another of its oxygens", "free_energy_above_it_with_no_outer_waters_kJ_per_mol": {"ωB97M-V": 4.2, "PBE0-D3(BJ)": 1.1, "r²SCAN-D4": 2.1, "LC-ωPBE-D3(BJ)": 2.2}}], "forms_compared_with_outer_waters": {"about": "Each is from its own search, and as DFT left it. Their free energies are by ωB97M-V and the learned potential's vibrations, and are unsure by about 10 kJ/mol. ", "forms": [{"form": "C₆H₈O₇", "spin": "singlet", "the_ligands'_movable_protons_are_on": {"alcohol O": 1, "carboxyl O (like atom 4)": 2, "carboxyl O (like atom 2)": 1}, "free_energy_kJ_per_mol": 0}, {"form": "C₆H₈O₇", "spin": "singlet", "the_ligands'_movable_protons_are_on": {"alcohol O": 1, "carboxyl O (like atom 4)": 2, "carboxyl O (like atom 2)": 1}, "conformation": "closed by a hydrogen bond from an acidic OH to another of its oxygens", "free_energy_kJ_per_mol": 3}]}, "its_clusters_with_outer_waters": [{"hydrogen_bonds_given_to_the_outer_waters": 3, "hydrogen_bonds_taken_from_them": 6, "ωB97M-V_charge_on_them_e": 0.13, "ωB97M-V_chemical_potential_less_that_with_no_outer_waters_kJ_per_mol": -11.0}, {"hydrogen_bonds_given_to_the_outer_waters": 3, "hydrogen_bonds_taken_from_them": 5, "ωB97M-V_charge_on_them_e": 0.15, "ωB97M-V_chemical_potential_less_that_with_no_outer_waters_kJ_per_mol": -15.3}, {"hydrogen_bonds_given_to_the_outer_waters": 3, "hydrogen_bonds_taken_from_them": 6, "ωB97M-V_charge_on_them_e": 0.14, "ωB97M-V_chemical_potential_less_that_with_no_outer_waters_kJ_per_mol": -0.6}]}, {"species": "[Hf(C₆H₅O₇)(OH)₃]²⁻", "spin": "singlet", "coordination_number": 6, "shape": "distorted octahedral", "opposite_each_other": ["OH and alcohol OH of C₆H₅O₇", "OH and carboxyl O (like atom 2) of C₆H₅O₇", "OH and carboxyl O (like atom 4) of C₆H₅O₇"], "bonds_to_the_centre": [{"donor": "carboxyl O (like atom 4) of C₆H₅O₇", "B3LYP-D4_lengths_Å": [2.171], "ωB97M-V_bond_orders": [0.46]}, {"donor": "carboxyl O (like atom 2) of C₆H₅O₇", "B3LYP-D4_lengths_Å": [2.222], "ωB97M-V_bond_orders": [0.4]}, {"donor": "alcohol OH of C₆H₅O₇", "B3LYP-D4_lengths_Å": [2.272], "ωB97M-V_bond_orders": [0.33]}, {"donor": "OH", "B3LYP-D4_lengths_Å": [2.016, 2.018, 2.028], "ωB97M-V_bond_orders": [0.83, 0.81, 0.8]}], "ωB97M-V_charges_e": {"Hf": 1.69, "C₆H₅O₇": -2.21, "OH, on average": -0.49}, "the_ligands'_movable_protons_are_on": {"alcohol O, bound to the centre": 1}, "most_positive_proton": {"on": "O", "ωB97M-V_charge_e": 0.395, "B3LYP-D4_bond_length_Å": 0.966}, "ωB97M-V_levels_eV": {"highest filled": -9.7, "lowest empty": 0.845}, "ωB97M-V_dipole_D": 8.72, "ωB97M-V_SMD_solvation_energy_kJ_per_mol": -733.8, "B3LYP-D4_zero_point_energy_kJ_per_mol": 402.3, "symmetry_number": 0.5, "searched": {"relaxations by the learned potential": 616, "constitutions ranked by DFT": 64, "forms that DFT began to relax": 18}, "other_forms": [{"form": "[Hf(C₆H₅O₇)(OH)₃]²⁻", "spin": "singlet", "shape": "octahedral", "donors": {"alcohol O of C₆H₅O₇": 1, "carboxyl O (like atom 4) of C₆H₅O₇": 1, "carboxyl O (like atom 2) of C₆H₅O₇": 1, "OH": 3}, "the_ligands'_movable_protons_are_on": {"carboxyl O (like atom 4)": 1}, "free_energy_above_it_with_no_outer_waters_kJ_per_mol": {"ωB97M-V": -1.3, "PBE0-D3(BJ)": -0.9, "r²SCAN-D4": -0.3, "LC-ωPBE-D3(BJ)": -1.5}}, {"form": "[Hf(C₆H₅O₇)(OH)₃(H₂O)]²⁻", "spin": "singlet", "shape": "octahedral", "donors": {"alcohol O of C₆H₅O₇": 1, "carboxyl O (like atom 4) of C₆H₅O₇": 1, "H₂O": 1, "OH": 3}, "the_ligands'_movable_protons_are_on": {"carboxyl O (like atom 4)": 1}, "free_energy_above_it_with_no_outer_waters_kJ_per_mol": {"ωB97M-V": 29.3, "PBE0-D3(BJ)": 28.0, "r²SCAN-D4": 25.3, "LC-ωPBE-D3(BJ)": 32.6}}], "B3LYP-D4_harmonic_wavenumbers_cm⁻¹": "44 52 59 69 74 95 105 120 147 154 171 178 189 211 215 222 235 240 253 292 314 331 399 404 420 423 470 482 528 542 546 559 574 588 623 684 727 757 830 848 888 921 946 965 1060 1071 1109 1169 1201 1275 1313 1322 1370 1385 1393 1405 1411 1491 1622 1639 1658 2540 3057 3059 3125 3152 3838 3843 3846", "B3LYP-D4_atoms_Å": "Hf 0.000 0.000 0.000; O 0.396 -1.680 -1.477; C 1.113 -1.256 -2.654; C 0.114 -0.644 -3.644; C -0.740 0.519 -3.144; O -0.789 0.751 -1.878; O -1.381 1.182 -3.974; C 1.809 -2.476 -3.275; C 2.624 -3.311 -2.279; O 3.646 -3.907 -2.678; O 2.169 -3.375 -1.084; C 2.146 -0.174 -2.217; O 1.896 0.391 -1.090; O 3.098 0.106 -2.952; H -0.587 -1.437 -3.955; H 0.646 -0.319 -4.549; H 1.032 -3.143 -3.686; H 2.444 -2.159 -4.110; O -1.899 -0.513 0.496; O 0.172 1.781 0.929; O 0.898 -1.186 1.364; H 1.000 -2.428 -1.095; H -2.668 -0.290 -0.046; H 0.945 2.358 0.891; H 1.325 -2.036 1.194", "forms_compared_with_outer_waters": {"about": "Each is from its own search, and as DFT left it. Their free energies are by ωB97M-V and the learned potential's vibrations, and are unsure by about 10 kJ/mol. ", "forms": [{"form": "[Hf(C₆H₅O₇)(OH)₃]²⁻", "spin": "singlet", "shape": "octahedral", "donors": {"alcohol OH of C₆H₅O₇": 1, "carboxyl O (like atom 4) of C₆H₅O₇": 1, "carboxyl O (like atom 2) of C₆H₅O₇": 1, "OH": 3}, "the_ligands'_movable_protons_are_on": {"alcohol O, bound to the centre": 1}, "free_energy_kJ_per_mol": 0}, {"form": "[Hf(C₆H₅O₇)(OH)₃]²⁻", "spin": "singlet", "shape": "octahedral", "donors": {"alcohol O of C₆H₅O₇": 1, "carboxyl O (like atom 4) of C₆H₅O₇": 1, "carboxyl O (like atom 2) of C₆H₅O₇": 1, "OH": 3}, "the_ligands'_movable_protons_are_on": {"carboxyl O (like atom 4)": 1}, "free_energy_kJ_per_mol": 9}]}, "its_clusters_with_outer_waters": [{"hydrogen_bonds_given_to_the_outer_waters": 1, "hydrogen_bonds_taken_from_them": 11, "ωB97M-V_charge_on_them_e": -0.63, "B3LYP-D4_bonds_to_the_centre_Å": {"carboxyl O (like atom 4) of C₆H₅O₇": [2.159], "carboxyl O (like atom 2) of C₆H₅O₇": [2.229], "alcohol OH of C₆H₅O₇": [2.303], "OH": [1.998, 2.026, 2.03]}, "ωB97M-V_chemical_potential_less_that_with_no_outer_waters_kJ_per_mol": -30.5}], "the_first_cluster's_B3LYP-D4_atoms_Å": "Hf 0.000 0.000 0.000; O 0.267 -1.644 -1.590; C 0.832 -1.161 -2.827; C -0.285 -0.533 -3.669; C -1.108 0.567 -3.014; O -1.026 0.743 -1.748; O -1.866 1.251 -3.729; C 1.469 -2.341 -3.577; C 2.524 -3.067 -2.748; O 3.573 -3.473 -3.288; O 2.255 -3.215 -1.503; C 1.893 -0.087 -2.459; O 1.750 0.451 -1.305; O 2.793 0.203 -3.262; H -0.993 -1.330 -3.951; H 0.138 -0.141 -4.605; H 0.670 -3.063 -3.810; H 1.899 -1.998 -4.524; O -1.671 -0.961 0.636; O -0.113 1.844 0.832; O 1.249 -0.922 1.258; H 0.925 -2.352 -1.289; H -2.517 -0.876 0.174; H 0.451 2.143 1.559; H 2.085 -1.395 1.101; O 5.509 -0.137 -2.386; H 5.616 -1.102 -2.211; H 4.624 -0.048 -2.793; O 0.919 -4.849 0.384; H 1.330 -4.385 -0.371; H 1.519 -4.639 1.138; O 2.571 -4.001 2.486; H 1.847 -3.480 2.904; H 3.057 -3.349 1.936; O -2.008 0.868 -6.459; H -1.963 1.000 -5.482; H -2.786 1.373 -6.738; O -1.360 -3.596 1.451; H -1.466 -2.685 1.087; H -0.597 -3.993 0.971; O 4.272 0.363 0.057; H 3.383 0.547 -0.309; H 4.829 0.274 -0.752; O 5.743 -2.842 -1.702; H 5.361 -2.793 -0.807; H 5.001 -3.189 -2.252; O 0.390 -2.457 3.358; H 0.673 -1.790 2.685; H -0.305 -2.952 2.869; O -2.131 3.559 0.257; H -2.831 3.363 0.898; H -1.396 2.930 0.484; O 3.782 -2.304 0.583; H 3.294 -2.612 -0.216; H 4.018 -1.359 0.410; O 2.671 0.156 -6.046; H 2.704 0.111 -5.065; H 3.596 0.089 -6.324; O -3.154 3.346 -2.351; H -2.699 2.600 -2.799; H -2.769 3.373 -1.446"}], "notes_on_the_results": {"doubts": ["[Hf(OH)₆]²⁻: In a cluster with outer waters: It has an imaginary wavenumber of 114i cm⁻¹, which was counted as real, so it may not be a minimum."]}, "run_times": ["a search by a learned potential (OrbMol-v2, with a cheap continuum), with single points by B3LYP-D4 in C-PCM water in PySCF, 2 runs (3 to 13 atoms): 18 to 132 s each on 8 vCPUs (AMD EPYC).", "relaxation of the likeliest forms by B3LYP-D4 in C-PCM water, in PySCF, 5 runs (13 to 21 atoms): 139 to 549 s each on 8 vCPUs (AMD EPYC).", "a search by a learned potential (OrbMol-v2, with a cheap continuum), with single points and forces by B3LYP-D4 in C-PCM water in PySCF (19 atoms): 246 s on 8 vCPUs (AMD EPYC).", "a search by a learned potential (OrbMol-v2, with a cheap continuum and a closed-shell stand-in for the centre), with single points by B3LYP-D4 in C-PCM water in PySCF (13 atoms): 66 s on 8 vCPUs (Intel Xeon).", "a search by a learned potential (OrbMol-v2, with a cheap continuum and a closed-shell stand-in for the centre), with single points and forces by B3LYP-D4 in C-PCM water in PySCF (19 atoms): 197 s on 8 vCPUs (AMD EPYC).", "relaxation of the likeliest forms by B3LYP-D4 in C-PCM water, in PySCF (3 atoms): 17 s on 4 vCPUs (AMD EPYC).", "vibrations by B3LYP-D4 in C-PCM water, in PySCF (3 atoms): 5 s on 4 vCPUs (AMD EPYC).", "def2-TZVPD single points in PySCF, in four functionals in SMD water, and in ωB97M-V also in C-PCM and a vacuum, 11 runs (3 to 21 atoms): 11 to 1,113 s each on 4 vCPUs (AMD EPYC, Intel Xeon).", "vibrations by B3LYP-D4 in C-PCM water, in PySCF, 6 runs (13 to 28 atoms): 157 to 1,819 s each on 16 vCPUs (AMD EPYC, Intel Xeon).", "a search for forms with more bound waters by a learned potential (OrbMol-v2, with a cheap continuum), with single points by B3LYP-D4 in C-PCM water in PySCF, 2 runs (19 to 31 atoms): 61 to 220 s each on 8 vCPUs (AMD EPYC).", "a search of outer waters by a learned potential (OrbMol-v2, with a cheap continuum), 11 runs (49 to 61 atoms): 453 to 1,499 s each on 32 vCPUs (AMD EPYC, Intel Xeon).", "relaxation with outer waters by B3LYP-D4 in C-PCM water, in PySCF, 12 runs (49 to 57 atoms): 537 to 1,266 s each on 16 vCPUs (AMD EPYC, Intel Xeon).", "a search of outer waters by a learned potential (OrbMol-v2, with a cheap continuum), with a closed-shell stand-in for the centre, 5 runs (49 to 61 atoms): 694 to 2,018 s each on 32 vCPUs (AMD EPYC, Intel Xeon).", "vibrations with outer waters by B3LYP-D4 in C-PCM water, in PySCF, 19 runs (49 to 61 atoms): 1,106 to 4,798 s each on 32 vCPUs (AMD EPYC, Intel Xeon).", "def2-TZVPD single points in PySCF, in three functionals in SMD water, 3 runs (49 atoms): 899 to 951 s each on 16 vCPUs (AMD EPYC, Intel Xeon).", "a search by a learned potential (OrbMol-v2, with a cheap continuum), with single points by B3LYP-D4 in C-PCM water in PySCF (21 atoms): 308 s on 16 vCPUs (AMD EPYC).", "a search by a learned potential (OrbMol-v2, with a cheap continuum), with single points and forces by B3LYP-D4 in C-PCM water in PySCF, 2 runs (21 to 37 atoms): 368 to 1,310 s each on 16 vCPUs (AMD EPYC).", "def2-TZVPD single points in PySCF, in three functionals in SMD water, 8 runs (57 to 61 atoms): 830 to 2,110 s each on 32 vCPUs (AMD EPYC, Intel Xeon).", "relaxation of the likeliest forms by B3LYP-D4 in C-PCM water, in PySCF, 2 runs (28 to 31 atoms): 853 to 1,382 s each on 16 vCPUs (AMD EPYC, Intel Xeon).", "a search by a learned potential (OrbMol-v2, with a cheap continuum and a closed-shell stand-in for the centre), with single points and forces by B3LYP-D4 in C-PCM water in PySCF (37 atoms): 1,353 s on 16 vCPUs (AMD EPYC).", "def2-TZVPD single points in PySCF, in four functionals in SMD water, and in ωB97M-V also in C-PCM and a vacuum, 5 runs (25 to 28 atoms): 820 to 1,239 s each on 8 vCPUs (AMD EPYC, Intel Xeon).", "relaxation with outer waters by B3LYP-D4 in C-PCM water, in PySCF, 4 runs (61 atoms): 811 to 2,567 s each on 32 vCPUs (AMD EPYC, Intel Xeon)."]}